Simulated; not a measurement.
{"formula": "Y4SbP2", "space_group": "Cmcm", "property": "Bader charges", "method": {"name": "r²SCAN+rVV10, with Bader's analysis of the density", "program": "our DFT code", "known_error": "In our tests on over 100 crystals, our DFT code's and VASP's mean charges of an element differed by 0.01 e in the median, and by about 0.3 e at most, in perchlorates, where our DFT code's match a calculation with all the electrons."}, "notes": ["Sites are numbered by element in the order of the structure's list, and are given only where an element's atoms differ by 0.05 e or more.", "A Bader charge is not an oxidation state: in a salt it's usually smaller, and in an alloy it also counts how the atoms share the space.", "Our own script averages the atoms' charges, and gives any maximum of the density on a bond between two like atoms of a non-metal or metalloid to those atoms.", "Electrons between the atoms, as in an electride, count as an atom's unless the density has a maximum there.", "The values leave out spin–orbit coupling."], "caution": "The crystal's structure or ground state is in some doubt; see the notes after the results.", "values": {"mean_charges_e": {"Y": 1.57, "Sb": -1.99, "P": -2.14}, "charges_of_unlike_sites_e": {"Y1": 1.73, "Y2": 1.53, "Y3": 1.5}, "mean_basin_volumes_Å3": {"Y": 18.2, "Sb": 44.0, "P": 31.9}}, "structure": {"cell": {"a": 4.079, "b": 13.169, "c": 13.429}, "sites": [["Y", "4a", 0, 0, 0], ["Y", "4c", 0, 0.4381, 0.25], ["Y", "8f", 0, 0.2652, 0.6162], ["Sb", "4c", 0, 0.1088, 0.25], ["P", "8f", 0, 0.3663, 0.06]], "relaxed_in": "r²SCAN+rVV10", "starting_structure": "a calculated one from the Alexandria database"}, "ground_state": {"method": "r²SCAN+rVV10", "program": "our DFT code", "energy_above_hull_meV_per_atom": 21, "magnetic_order": "antiferromagnetic"}, "notes_on_the_results": {"notes": ["The remaining notes are on the crystal's structure and ground state.", "Only some starts reach its moments, and DFT often gives such a metal moments that the real one lacks, so this one's may not be real."]}, "run_times": {"this_property": ["Our DFT code, r²SCAN+rVV10 single point with Bader charges, 2 runs (28 atoms, 120 k-points, spin-polarised): 93 s to 2.1 min each on 16 vCPUs (AMD EPYC)."]}}